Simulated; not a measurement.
{"formula": "MgGa2O4", "space_group": "P4_122", "property": "doping limits", "method": {"name": "r²SCAN supercells of the charged native defects, at one k-point, corrected for their size, and set against HSE06's band edges", "program": "VASP 6.6.1, with our DFT code for the band edges and the permittivity, and pydefect 0.10.1 for the correction", "known_error": "Where two crystals' limits differed by 0.75 eV or more, the one with the lower value had reached the higher measured carrier density in 26 of 26 p-type pairs, mostly against three oxides, and 36 of 47 n-type ones, and in wide gaps the limits can be too hopeful by 0.7 eV or more."}, "notes": ["The limits are from vacancies of Mg, Ga and O; interstitial Mg, Ga and O; the antisites O on Mg, O on Ga, Mg on O, Ga on O, Ga on Mg and Mg on Ga. Net charges are in brackets, with any spin. With its electrons paired, each is taken at its usual charges, or, if it has none, at growing charges of both signs, up to one that is too great for it, and beyond 4 only as far as its ions' full charges lead. Unpaired electrons are tried where one of those states has a level for them. A listed state needn't be the defect's stable one anywhere in the gap, and at a high charge may include carriers that the host traps beside it. The supercell has 112 atoms, and its images lie 11.7 Å apart. There, at one mean-value k-point, away from Γ, VASP relaxed 102 defect structures with PBEsol, and then, with r²SCAN, each defect's best at each charge that it held. A relaxation stops, often at its first step in the second functional, once it is predicted to gain under 4 meV more in the first or 8 meV in the second, and that gain is counted. One that runs out of steps may have up to 50 meV left. The size correction (after Kumagai and Oba) uses a static permittivity of 9.5 to 9.6 by axis.", "A limit is the Fermi level at which the first of these native defects costs nothing, and says nothing of whether a dopant dissolves or is shallow.", "The remaining notes are on the crystal's structure and ground state.", "The gap in r²SCAN is typically 20 to 30% too narrow, by our tests."], "caution": "Some of these results are doubtful; see the notes after them.", "values": {"host_band_gap_eV": 4.76, "p_type_limit_above_valence_band_eV": 2.03, "n_type_limit_below_conduction_band_eV": 0.23, "growth_for_these_limits": "the best for each doping"}, "structure": {"cell": {"a": 5.849, "c": 8.264}, "sites": [["Mg", "4a", 0, 0.2448, 0], ["Ga", "4b", 0.5, 0.2427, 0], ["Ga", "4c", 0.2533, 0.2533, 0.375], ["O", "8d", 0.0106, 0.2579, 0.751], ["O", "8d", 0.258, 0.4865, 0.9899]], "relaxed_in": "r²SCAN", "starting_structure": "a calculated one from the Open Quantum Materials Database"}, "ground_state": {"method": "r²SCAN", "program": "our DFT code", "energy_above_hull_meV_per_atom": 0, "magnetic_order": "none"}, "notes_on_the_results": {"notes": ["Aligned by the mean electrostatic potential, HSE06's valence-band top lies 0.81 eV below r²SCAN's, and its conduction-band bottom 0.29 eV above r²SCAN's, whose gap is 3.66 eV with the supercell's settings. The chemical potentials are bounded by the crystal's competing phases, calculated in our DFT code with r²SCAN at 0 K, and by O₂ at 1000 K and 1 bar, with free energies from CODATA and the NIST-JANAF tables. Any lower form of its own formula is ignored.", "p-type limit: 2.03 eV, counted from the valence-band top into the gap. With the Fermi level there, Ga on Mg (+) costs nothing. This is in the growth that favours p-type doping most, with chemical potentials, counted from the elements at 0 K, of −4.85 eV for Mg, −3.75 eV for Ga and −1.10 eV for O, in equilibrium with O₂ gas at 1000 K and 1 bar and solid MgO from the Materials Project.", "In that growth, with the Fermi level at the valence-band top, the formation energies, in the order in which the donors would pin it, are −2.03 eV for Ga on Mg (+), −1.40 eV for the O vacancy (2+), −1.33 eV for Mg on O (4+), −0.76 eV for interstitial Ga (3+), −1.18 eV for Ga on O (5+), −0.39 eV for interstitial Mg (2+), 0.31 eV for Ga on O (4+, spin 1/2), 1.03 eV for Mg on O (3+, spin 1/2), 1.26 eV for Ga on O (3+), 1.42 eV for the O vacancy (+, spin 1/2), 3.14 eV for Mg on O (2+), 3.66 eV for interstitial Ga (2+, spin 1/2), 4.72 eV for O on Mg (2+), 4.99 eV for Ga on O (2+, spin 1/2), 5.16 eV for O on Ga (2+, spin 1/2), 5.02 eV for O on Mg (+, spin 1/2), 5.96 eV for O on Ga (+, spin 1), 6.18 eV for interstitial Ga (+) and 7.81 eV for Ga on O (+). Ga on Mg (+) has 6 O at 1.97 to 2.01 Å, where Mg had 6 O at 2.04 to 2.07 Å.", "n-type limit: 0.23 eV, counted from the conduction-band bottom into the gap. With the Fermi level there, Mg on Ga (−) costs nothing. This is in the growth that favours n-type doping most, with chemical potentials, counted from the elements at 0 K, of −2.95 eV for Mg, −0.18 eV for Ga and −3.36 eV for O, in equilibrium with solid Ga₂O₃ from the Materials Project and solid GaO from our own calculations. The limit depends on how stable solid GaO really is, for which only a predicted structure was used.", "In that growth, with the Fermi level at the conduction-band bottom, the formation energies, in the order in which the acceptors would pin it, are −0.23 eV for Mg on Ga (−), 0.58 eV for the Mg vacancy (2−), 2.11 eV for the Ga vacancy (3−), 7.08 eV for O on Mg (4−), 9.84 eV for O on Ga (5−), 4.06 eV for the Ga vacancy (2−, spin 1/2), 6.66 eV for O on Mg (3−, spin 1/2), 4.64 eV for interstitial O (2−), 9.32 eV for O on Ga (4−, spin 1/2), 7.51 eV for O on Ga (3−), 6.36 eV for O on Mg (2−), 3.41 eV for the Mg vacancy (−, spin 1/2), 8.82 eV for O on Ga (2−, spin 1/2), 5.34 eV for interstitial O (−, spin 1/2), 6.65 eV for Ga on O (−), 8.14 eV for O on Mg (−, spin 1/2) and 10.76 eV for O on Ga (−). Where a defect costs more at a greater charge, by these energies it never takes that charge with the Fermi level in the gap. Mg on Ga (−) has 6 O at 2.02 to 2.07 Å, where Ga had 6 O at 1.96 to 2.01 Å.", "HSE06 often falls short in a gap this wide. DD-RSH-CAM, a hybrid whose exact exchange follows the crystal's screening in r²SCAN, puts the band edges 6.4 eV apart, by our DFT code and without spin–orbit coupling. In oxides that is often 0.5 eV or more too wide. With its edges in place of HSE06's, the same defects would give a p-type limit of 3.27 eV and an n-type limit of 0.60 eV. In our tests on four oxides and nitrides, published n-type limits lay within about 0.2 eV of DD-RSH-CAM's, and three p-type ones between the two hybrids'.", "O on Mg (4+), O on Mg (3+) and O on Ga (3+) are left out, since each doesn't hold that charge here, and takes electrons from the valence band or from distant atoms. Mg on O (2−), Mg on O (−), Ga on O (3−), Ga on O (2−) and Ga on Mg (−) are left out, since each doesn't hold that charge here, and gives electrons to the conduction band or to distant atoms. Whether a defect holds a charge was tested only in PBEsol or r²SCAN, so a state that is left out might be held with the Fermi level between r²SCAN's band edge and HSE06's. The n-type limit lies beyond r²SCAN's own band edge, so such a state could pin the Fermi level sooner. A hole or an electron in a wide orbital that is made of a band's own states is taken to move with that band's edge from r²SCAN to HSE06. The formation energies above include that change, which is 0.29 eV for interstitial Ga (2+, spin 1/2)."]}, "run_times": {"this_property": ["Our DFT code, r²SCAN single point (28 atoms, 36 k-points): 18 s on 4 vCPUs (AMD EPYC).", "Our DFT code, HSE06 single point (28 atoms, 32 k-points): 75 s on 16 vCPUs (AMD EPYC).", "Our DFT code, r²SCAN single point with band energies (28 atoms, 64 k-points, bands at 4 k-points): 19 s on 4 vCPUs (Intel Xeon).", "Our DFT code, r²SCAN DFPT Γ-point phonons, permittivity and Born charges with their ground state (28 atoms, 36 k-points, further k-points of its own for the field's response): 76 s on 16 vCPUs (AMD EPYC).", "pydefect, finite-size charge corrections, 139 runs: 2 to 3 s each on 4 vCPUs, summing to 5.2 min.", "Our DFT code, r²SCAN DFPT permittivity and Born charges with their ground state (28 atoms, 36 k-points, further k-points of its own for the field's response): 19 s on 16 vCPUs (AMD EPYC).", "Our DFT code, RPA@r²SCAN dielectric matrix at one q-point with its ground state (28 atoms, 2 k-points, 1,180 empty bands, 150 eV screening cutoff): 25 s on 16 vCPUs (AMD EPYC).", "Our DFT code, DD-RSH-CAM single point (28 atoms, 32 k-points): 80 s on 16 vCPUs (Intel Xeon).", "Its runs, timed or not, include those on the perfect crystal, and any on an element, but not those behind its hull of competing phases."]}}